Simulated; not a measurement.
{"material": "InP/Cd₀.₃₁₂₅Mg₀.₆₈₇₅S₀.₁₂₅Se₀.₈₇₅ on InP(110)", "family": "junctions between semiconductors of different families", "design": {"substrate": "InP", "face": "110", "first": "InP", "second": "Cd0.3125Mg0.6875S0.125Se0.875"}, "junction": "InP/Cd₀.₃₁₂₅Mg₀.₆₈₇₅S₀.₁₂₅Se₀.₈₇₅ on InP(110)", "substrate": "InP", "face": "110", "method": "VASP. Each layer is strained to the substrate's lattice and relaxed in r²SCAN+rVV10. Its band edges are HSE06's, plus the shift that spin–orbit coupling gives the valence edge in r²SCAN. A superlattice of the two, relaxed in r²SCAN, lines them up. An alloy's conduction edge is the centre of its lowest unfolded valley. Its valence edge comes from the centre of its cell's three top levels, split again by the standard three-band formula, with its parents' calculated splitting under this strain and the cell's own strength of spin–orbit coupling.", "check_against_measurements": {"summary": "Against 14 measured junctions between families, the barrier for holes missed by 0.38 eV on average and by up to 0.75. Ten have germanium or its tin alloy as one side, six of them from one laboratory, and all ten steps came out too large in size. Only two join a III–V to a II–VI, and both came out about 0.2 eV too small. The other two, with silicon and copper chloride, came out 0.6 eV too small, and silicon-rich layers were left out of these rules after that was seen. Ten were measured on (001), where the offset depends on the interface's make-up, and all were calculated on (110). Barriers for electrons missed by 0.34 on average, their changes were no better than predicting none, and the gaps weren't scored.", "properties": {"barrier for holes": {"bar": "missed, with values 0.38 eV off on average against a bar of 0.34, though its error in a change is 0.17 where predicting no change has 0.49", "least_change_taken_as_resolved": "0.65 eV"}}, "failed": {"barrier for electrons": "an error in a change of 0.34 eV, against a bar of 0.17 and 0.33 for predicting no change"}}, "limits": "The atoms are at rest and the interfaces abrupt. Each layer is taken as coherent and uniform, whether or not it could be grown so. This method's gaps are mostly too small, by up to about 0.3 eV in cubic III–V compounds, 0.5 in cubic II–VI ones and 0.9 in ZnO, so it can close a narrow gap that is really open. Real interfaces between families mix and dope each other, which is left out. Against the centre of the top levels in cells of 256 atoms, in r²SCAN without spin–orbit coupling, an alloy's valence edge was mostly within 0.04 eV, but up to 0.12 too low in alloys of very unlike anions, whose highest, partly localised level lay up to 0.18 above it. The small cell also mixes the valleys, so the conduction edge can lie 0.3 eV above the cell's lowest level, and is then uncertain by about 0.1.", "definition": "A barrier is the step in energy that a carrier meets in passing from the first layer into the second, as the mean of the superlattice's two interfaces. For electrons it is the second layer's conduction edge less the first's, and for holes the first layer's valence edge less the second's.", "barriers_eV": {"HSE06": {"electrons": 0.342, "holes": 1.087}, "HSE06 with spin–orbit coupling": {"electrons": 0.342, "holes": 1.024}}, "alignment_as_calculated": "of type I, with both carriers in the first layer, though its smaller barrier is near enough to zero for the method's error to change the type", "first_layer": {"material": "InP", "cell": "four atoms", "unstrained_a_by_Vegards_law_A": 5.885, "mean_strain_in_plane_percent": 0.0, "strain_along_growth_axis_percent": -0.0, "mean_tensile_stress_in_plane_GPa": -0.0, "mean_bond_lengths_A": {"In–P": 2.548}, "band_gap_eV": {"HSE06": 1.411, "HSE06 with spin–orbit coupling": 1.384}, "HSE06_valleys_above_conduction_edge_eV": {"Γ": [0.0], "L": [0.81, 0.81, 0.81, 0.81], "X": [0.97, 0.97, 0.97], "Δ": [1.04, 1.04, 1.04]}, "r2SCAN_splitting_of_top_two_valence_bands_eV": 0.0, "structure_before_relaxing": {"cell_A": [[4.161, 0.0, 0.0], [0.0, 5.885, 0.0], [0.0, 0.0, 4.161]], "symbols": ["In", "P", "In", "P"], "positions_A": [[0.0, 0.0, 1.04], [0.0, 1.471, 3.121], [2.081, 2.942, 3.121], [2.081, 4.414, 1.04]]}, "structure_after_relaxing": {"cell_A": [[4.161, 0.0, 0.0], [0.0, 5.885, 0.0], [0.0, 0.0, 4.161]], "symbols": ["In", "P", "In", "P"], "positions_A": [[0.0, 0.0, 1.04], [0.0, 1.471, 3.121], [2.081, 2.942, 3.121], [2.081, 4.414, 1.04]]}}, "second_layer": {"material": "Cd0.3125Mg0.6875S0.125Se0.875", "cell": "one special quasirandom structure of 32 atoms", "unstrained_a_by_Vegards_law_A": 5.956, "mean_strain_in_plane_percent": -1.19, "strain_along_growth_axis_percent": 1.19, "mean_tensile_stress_in_plane_GPa": -0.9, "mean_bond_lengths_A": {"Cd–S": 2.558, "Cd–Se": 2.633, "Mg–S": 2.457, "Mg–Se": 2.558}, "band_gap_eV": {"HSE06": 2.84, "HSE06 with spin–orbit coupling": 2.75}, "HSE06_valleys_above_conduction_edge_eV": {"Γ": [0.0], "X": [1.26, 1.25, 1.2], "Δ": [1.41, 1.42, 1.37], "L": [1.7, 1.73, 1.58, 1.58]}, "splitting_of_top_two_valence_bands_from_its_parents_under_this_strain_eV": 0.068, "small_cells_own_highest_level_above_the_valence_edge_eV": 0.014, "structure_before_relaxing": {"cell_A": [[8.323, 0.0, 0.0], [0.0, 11.77, 0.0], [0.0, 0.0, 8.484]], "symbols": ["Cd", "Se", "Cd", "Se", "Mg", "Se", "Cd", "Se", "Mg", "S", "Mg", "Se", "Cd", "Se", "Mg", "Se", "Mg", "Se", "Cd", "Se", "Mg", "Se", "Mg", "S", "Mg", "Se", "Mg", "Se", "Mg", "Se", "Mg", "Se"], "positions_A": [[0.0, 0.0, 1.06], [0.0, 1.471, 3.181], [2.081, 2.942, 3.181], [2.081, 4.414, 1.06], [0.0, 0.0, 5.302], [0.0, 1.471, 7.423], [2.081, 2.942, 7.423], [2.081, 4.414, 5.302], [0.0, 5.885, 1.06], [0.0, 7.356, 3.181], [2.081, 8.828, 3.181], [2.081, 10.299, 1.06], [0.0, 5.885, 5.302], [0.0, 7.356, 7.423], [2.081, 8.828, 7.423], [2.081, 10.299, 5.302], [4.161, 0.0, 1.06], [4.161, 1.471, 3.181], [6.242, 2.942, 3.181], [6.242, 4.414, 1.06], [4.161, 0.0, 5.302], [4.161, 1.471, 7.423], [6.242, 2.942, 7.423], [6.242, 4.414, 5.302], [4.161, 5.885, 1.06], [4.161, 7.356, 3.181], [6.242, 8.828, 3.181], [6.242, 10.299, 1.06], [4.161, 5.885, 5.302], [4.161, 7.356, 7.423], [6.242, 8.828, 7.423], [6.242, 10.299, 5.302]]}, "structure_after_relaxing": {"cell_A": [[8.323, 0.0, 0.0], [0.0, 11.77, 0.0], [0.0, 0.0, 8.524]], "symbols": ["Cd", "Se", "Cd", "Se", "Mg", "Se", "Cd", "Se", "Mg", "S", "Mg", "Se", "Cd", "Se", "Mg", "Se", "Mg", "Se", "Cd", "Se", "Mg", "Se", "Mg", "S", "Mg", "Se", "Mg", "Se", "Mg", "Se", "Mg", "Se"], "positions_A": [[-0.024, -0.016, 1.045], [-0.025, 1.425, 3.251], [2.104, 2.947, 3.186], [2.08, 4.507, 1.074], [-0.001, -0.032, 5.341], [-0.067, 1.48, 7.395], [2.104, 2.954, 7.465], [2.121, 4.478, 5.318], [-0.004, 5.969, 1.137], [-0.008, 7.383, 3.153], [2.025, 8.776, 3.21], [2.121, 10.213, 1.073], [-0.066, 5.94, 5.274], [-0.004, 7.368, 7.505], [2.083, 8.824, 7.444], [2.074, 10.251, 5.319], [4.165, -0.022, 1.051], [4.185, 1.356, 3.199], [6.216, 3.035, 3.236], [6.25, 4.472, 1.018], [4.165, -0.037, 5.34], [4.25, 1.422, 7.453], [6.241, 3.052, 7.388], [6.186, 4.448, 5.365], [4.171, 5.959, 1.079], [4.17, 7.346, 3.226], [6.298, 8.778, 3.207], [6.183, 10.191, 1.075], [4.223, 5.905, 5.34], [4.165, 7.343, 7.45], [6.24, 8.827, 7.445], [6.253, 10.24, 5.316]]}}, "superlattice_before_relaxing": {"cell_A": [[8.323, 0.0, 0.0], [0.0, 11.77, 0.0], [0.0, 0.0, 33.693]], "symbols": ["In", "P", "In", "P", "In", "P", "In", "P", "In", "P", "In", "P", "In", "P", "In", "P", "In", "P", "In", "P", "In", "P", "In", "P", "In", "P", "In", "P", "In", "P", "In", "P", "In", "P", "In", "P", "In", "P", "In", "P", "In", "P", "In", "P", "In", "P", "In", "P", "In", "P", "In", "P", "In", "P", "In", "P", "In", "P", "In", "P", "In", "P", "In", "P", "Cd", "Se", "Cd", "Se", "Mg", "Se", "Cd", "Se", "Mg", "S", "Mg", "Se", "Cd", "Se", "Mg", "Se", "Mg", "Se", "Cd", "Se", "Mg", "Se", "Mg", "S", "Mg", "Se", "Mg", "Se", "Mg", "Se", "Mg", "Se", "Cd", "Se", "Cd", "Se", "Mg", "Se", "Cd", "Se", "Mg", "S", "Mg", "Se", "Cd", "Se", "Mg", "Se", "Mg", "Se", "Cd", "Se", "Mg", "Se", "Mg", "S", "Mg", "Se", "Mg", "Se", "Mg", "Se", "Mg", "Se"], "positions_A": [[0.0, 0.0, 1.04], [0.0, 1.471, 3.121], [2.081, 2.942, 3.121], [2.081, 4.414, 1.04], [0.0, 0.0, 5.202], [0.0, 1.471, 7.282], [2.081, 2.942, 7.282], [2.081, 4.414, 5.202], [0.0, 0.0, 9.363], [0.0, 1.471, 11.444], [2.081, 2.942, 11.444], [2.081, 4.414, 9.363], [0.0, 0.0, 13.524], [0.0, 1.471, 15.605], [2.081, 2.942, 15.605], [2.081, 4.414, 13.524], [0.0, 5.885, 1.04], [0.0, 7.356, 3.121], [2.081, 8.828, 3.121], [2.081, 10.299, 1.04], [0.0, 5.885, 5.202], [0.0, 7.356, 7.282], [2.081, 8.828, 7.282], [2.081, 10.299, 5.202], [0.0, 5.885, 9.363], [0.0, 7.356, 11.444], [2.081, 8.828, 11.444], [2.081, 10.299, 9.363], [0.0, 5.885, 13.524], [0.0, 7.356, 15.605], [2.081, 8.828, 15.605], [2.081, 10.299, 13.524], [4.161, 0.0, 1.04], [4.161, 1.471, 3.121], [6.242, 2.942, 3.121], [6.242, 4.414, 1.04], [4.161, 0.0, 5.202], [4.161, 1.471, 7.282], [6.242, 2.942, 7.282], [6.242, 4.414, 5.202], [4.161, 0.0, 9.363], [4.161, 1.471, 11.444], [6.242, 2.942, 11.444], [6.242, 4.414, 9.363], [4.161, 0.0, 13.524], [4.161, 1.471, 15.605], [6.242, 2.942, 15.605], [6.242, 4.414, 13.524], [4.161, 5.885, 1.04], [4.161, 7.356, 3.121], [6.242, 8.828, 3.121], [6.242, 10.299, 1.04], [4.161, 5.885, 5.202], [4.161, 7.356, 7.282], [6.242, 8.828, 7.282], [6.242, 10.299, 5.202], [4.161, 5.885, 9.363], [4.161, 7.356, 11.444], [6.242, 8.828, 11.444], [6.242, 10.299, 9.363], [4.161, 5.885, 13.524], [4.161, 7.356, 15.605], [6.242, 8.828, 15.605], [6.242, 10.299, 13.524], [8.299, 11.754, 17.69], [8.298, 1.425, 19.896], [2.104, 2.947, 19.831], [2.08, 4.507, 17.719], [8.321, 11.738, 21.986], [8.255, 1.48, 24.04], [2.104, 2.954, 24.111], [2.121, 4.478, 21.963], [8.319, 5.969, 17.782], [8.315, 7.383, 19.799], [2.025, 8.776, 19.855], [2.121, 10.213, 17.718], [8.256, 5.94, 21.92], [8.318, 7.368, 24.15], [2.083, 8.824, 24.09], [2.074, 10.251, 21.965], [4.165, 11.748, 17.697], [4.185, 1.356, 19.844], [6.216, 3.035, 19.882], [6.25, 4.472, 17.663], [4.165, 11.733, 21.986], [4.25, 1.422, 24.098], [6.241, 3.052, 24.033], [6.186, 4.448, 22.011], [4.171, 5.959, 17.724], [4.17, 7.346, 19.871], [6.298, 8.778, 19.852], [6.183, 10.191, 17.72], [4.223, 5.905, 21.986], [4.165, 7.343, 24.095], [6.24, 8.827, 24.09], [6.253, 10.24, 21.961], [8.299, 11.754, 26.214], [8.298, 1.425, 28.42], [2.104, 2.947, 28.355], [2.08, 4.507, 26.242], [8.321, 11.738, 30.51], [8.255, 1.48, 32.564], [2.104, 2.954, 32.634], [2.121, 4.478, 30.487], [8.319, 5.969, 26.306], [8.315, 7.383, 28.322], [2.025, 8.776, 28.379], [2.121, 10.213, 26.242], [8.256, 5.94, 30.443], [8.318, 7.368, 32.674], [2.083, 8.824, 32.613], [2.074, 10.251, 30.488], [4.165, 11.748, 26.22], [4.185, 1.356, 28.368], [6.216, 3.035, 28.405], [6.25, 4.472, 26.187], [4.165, 11.733, 30.509], [4.25, 1.422, 32.622], [6.241, 3.052, 32.557], [6.186, 4.448, 30.534], [4.171, 5.959, 26.248], [4.17, 7.346, 28.395], [6.298, 8.778, 28.376], [6.183, 10.191, 26.244], [4.223, 5.905, 30.509], [4.165, 7.343, 32.618], [6.24, 8.827, 32.614], [6.253, 10.24, 30.485]]}, "superlattice_after_relaxing": {"cell_A": [[8.323, 0.0, 0.0], [0.0, 11.77, 0.0], [0.0, 0.0, 33.693]], "symbols": ["In", "P", "In", "P", "In", "P", "In", "P", "In", "P", "In", "P", "In", "P", "In", "P", "In", "P", "In", "P", "In", "P", "In", "P", "In", "P", "In", "P", "In", "P", "In", "P", "In", "P", "In", "P", "In", "P", "In", "P", "In", "P", "In", "P", "In", "P", "In", "P", "In", "P", "In", "P", "In", "P", "In", "P", "In", "P", "In", "P", "In", "P", "In", "P", "Cd", "Se", "Cd", "Se", "Mg", "Se", "Cd", "Se", "Mg", "S", "Mg", "Se", "Cd", "Se", "Mg", "Se", "Mg", "Se", "Cd", "Se", "Mg", "Se", "Mg", "S", "Mg", "Se", "Mg", "Se", "Mg", "Se", "Mg", "Se", "Cd", "Se", "Cd", "Se", "Mg", "Se", "Cd", "Se", "Mg", "S", "Mg", "Se", "Cd", "Se", "Mg", "Se", "Mg", "Se", "Cd", "Se", "Mg", "Se", "Mg", "S", "Mg", "Se", "Mg", "Se", "Mg", "Se", "Mg", "Se"], "positions_A": [[-0.007, -0.046, 1.126], [-0.001, 1.532, 3.112], [2.08, 3.0, 3.124], [2.082, 4.46, 1.052], [0.0, 0.057, 5.195], [-0.0, 1.529, 7.275], [2.081, 2.999, 7.286], [2.081, 4.468, 5.207], [-0.001, 0.055, 9.355], [-0.001, 1.524, 11.436], [2.081, 2.995, 11.434], [2.081, 4.474, 9.362], [-0.001, 0.063, 13.527], [0.001, 1.521, 15.608], [2.099, 2.922, 15.498], [2.083, 4.48, 13.504], [-0.025, 5.848, 1.146], [-0.001, 7.426, 3.129], [2.081, 8.904, 3.081], [2.083, 10.31, 0.963], [-0.0, 5.942, 5.205], [-0.001, 7.412, 7.287], [2.081, 8.884, 7.273], [2.081, 10.352, 5.187], [-0.001, 5.945, 9.373], [-0.001, 7.411, 11.461], [2.08, 8.888, 11.447], [2.08, 10.354, 9.359], [-0.0, 5.95, 13.56], [0.0, 7.356, 15.672], [2.081, 8.775, 15.507], [2.083, 10.368, 13.531], [4.168, -0.04, 1.123], [4.163, 1.535, 3.112], [6.243, 3.009, 3.078], [6.241, 4.4, 0.948], [4.161, 0.058, 5.197], [4.161, 1.527, 7.282], [6.242, 3.001, 7.27], [6.242, 4.465, 5.179], [4.162, 0.055, 9.366], [4.162, 1.522, 11.452], [6.242, 2.998, 11.438], [6.242, 4.471, 9.357], [4.162, 0.079, 13.559], [4.159, 1.471, 15.691], [6.223, 2.919, 15.52], [6.239, 4.477, 13.519], [4.186, 5.853, 1.143], [4.163, 7.428, 3.126], [6.243, 8.9, 3.106], [6.24, 10.296, 0.991], [4.162, 5.941, 5.199], [4.162, 7.412, 7.279], [6.242, 8.884, 7.28], [6.242, 10.356, 5.199], [4.162, 5.945, 9.363], [4.161, 7.416, 11.444], [6.242, 8.888, 11.445], [6.242, 10.354, 9.361], [4.161, 5.953, 13.534], [4.161, 7.35, 15.646], [6.241, 8.769, 15.494], [6.239, 10.368, 13.526], [8.317, 11.808, 17.632], [8.302, 1.363, 19.93], [2.099, 2.894, 19.831], [2.069, 4.453, 17.691], [8.321, 11.673, 22.006], [8.252, 1.429, 24.049], [2.098, 2.916, 24.105], [2.128, 4.442, 21.954], [8.321, 5.976, 17.766], [8.313, 7.337, 19.814], [2.032, 8.703, 19.881], [2.113, 10.192, 17.776], [8.258, 5.901, 21.94], [8.316, 7.344, 24.158], [2.094, 8.775, 24.097], [2.076, 10.194, 21.973], [4.16, 11.738, 17.702], [4.181, 1.302, 19.877], [6.221, 2.965, 19.937], [6.254, 4.446, 17.735], [4.167, 11.668, 22.001], [4.24, 1.371, 24.101], [6.233, 2.988, 24.052], [6.192, 4.401, 22.046], [4.165, 5.93, 17.706], [4.177, 7.286, 19.876], [6.296, 8.725, 19.855], [6.204, 10.196, 17.75], [4.238, 5.853, 21.989], [4.168, 7.292, 24.096], [6.229, 8.786, 24.096], [6.251, 10.185, 21.961], [8.304, 11.709, 26.227], [8.3, 1.376, 28.439], [2.099, 2.911, 28.354], [2.07, 4.475, 26.237], [8.322, 11.667, 30.51], [8.264, 1.413, 32.573], [2.085, 2.982, 32.714], [2.123, 4.43, 30.494], [8.306, 5.936, 26.297], [8.31, 7.346, 28.306], [2.033, 8.711, 28.357], [2.129, 10.167, 26.241], [8.262, 5.892, 30.417], [8.315, 7.366, 32.634], [2.093, 8.834, 32.631], [2.072, 10.183, 30.457], [4.166, 11.703, 26.221], [4.178, 1.312, 28.362], [6.215, 2.982, 28.4], [6.253, 4.423, 26.186], [4.162, 11.652, 30.473], [4.222, 1.397, 32.549], [6.241, 3.003, 32.548], [6.195, 4.399, 30.525], [4.178, 5.898, 26.239], [4.174, 7.287, 28.385], [6.29, 8.729, 28.358], [6.18, 10.152, 26.242], [4.232, 5.84, 30.491], [4.17, 7.323, 32.596], [6.231, 8.85, 32.647], [6.251, 10.179, 30.464]]}, "run_times": ["r²SCAN+rVV10 relaxation of a strained layer in VASP, 2 runs (4 to 32 atoms): 53 to 4,361 s each on 16 vCPUs (AMD EPYC, Intel Xeon).", "r²SCAN and HSE06 levels of a strained layer in VASP, 2 runs (4 to 32 atoms): 90 to 1,687 s each on 16 vCPUs (AMD EPYC, Intel Xeon).", "r²SCAN levels of a strained layer, without and with spin–orbit coupling, in VASP, 2 runs (4 to 32 atoms): 52 to 658 s each on 16 vCPUs (AMD EPYC, Intel Xeon).", "r²SCAN relaxation of the superlattice in VASP (128 atoms): 3,267 s on 60 vCPUs (AMD EPYC)."]}